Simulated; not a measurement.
{"formula": "Cu2AlCrO4", "space_group": "P-3m1", "property": "magnetocrystalline anisotropy and orbital moments", "method": {"name": "r²SCAN with spin–orbit coupling, in the projected form, by second variation", "program": "dft", "known_error": "On insulators with first-row d³ or high-spin d⁵ ions in our tests, it missed the measured anisotropy by up to 0.35 meV per magnetic atom. On eight of those in the DFT code, second variation missed by up to 0.13 meV, which was half of that crystal's measured value, and gave the wrong sign for one with a tiny anisotropy. r²SCAN has no unique form for spins that can tilt. On 60 random magnets with small cells, in the DFT code but with older PAW data and coarser k-meshes, the spin–orbit part in its multicollinear form, which we trust less, differed from the projected form's by a median of 21%, and had the other sign for 6. In the projected form, second variation came within 10% of self-consistent runs for 56 of the 58 of those that had both."}, "notes": ["These values belong to the calculated collinear order, which may well not be the real one, and another order would have others.", "Spin–orbit coupling is added to the collinear state by second variation. In r²SCAN the spin moments within atomic spheres are Cr ±2.37 μB. This calculation leaves out the U, so its moments and gap differ from the ground state's. Without spin–orbit coupling, and on a rough k-mesh, the gap is about 2.2 eV.", "The anisotropy is for 0 K, and includes the dipolar energy. We haven't tested the orbital moments against measurements.", "The remaining notes are on the crystal's structure and ground state.", "r²SCAN binds monovalent Cu in oxides too weakly against divalent Cu and the metal, by about 0.1 eV for each Cu atom in our test against measurement. So it makes Cu₂O unstable against CuO and Cu, though the real one is stable.", "In our tests on oxides, the gap in r²SCAN with a U missed measured ones by 0.5 eV on average, and was about as often too wide as too narrow.", "r²SCAN+U can choose the wrong magnetic order, or give one to a crystal that really has none."], "caution": "The crystal's structure or ground state is in some doubt; see the notes after the results.", "structure": {"cell": {"a": 2.9, "c": 11.388}, "sites": [["Cu", "2d", "1/3", "2/3", 0.2467], ["Al", "1a", 0, 0, 0], ["Cr", "1b", 0, 0, 0.5], ["O", "2d", "1/3", "2/3", 0.0833], ["O", "2d", "1/3", "2/3", 0.4082]], "relaxed_in": "r²SCAN+U (U = 1 eV on Cr)", "starting_structure": "a calculated one from the Open Quantum Materials Database"}, "values": {"anisotropy_constant_MJ_per_m3": 0.024, "anisotropy_energy_meV_per_magnetic_atom": 0.012, "easy_axis": "[243]", "hard_axis": "a", "direction_is_clear_of_the_known_error": false, "orbital_moments_μB": {"spins along [243]": {"Cr": -0.021}, "spins along [0.50 1 −0.07]": {"Cr": -0.021}}}, "ground_state": {"method": "r²SCAN+U", "program": "dft", "energy_above_hull_meV_per_atom": 9, "magnetic_order": "antiferromagnetic"}, "notes_on_the_results": {"notes": ["In the calculated order, spins are opposed in 2/3 of the Cr–Cr pairs at 2.90 Å. The real crystal's pattern can be another.", "The easiest direction comes out as [243]. Spins along [0.50 1 −0.07] cost 0.0123 meV per magnetic atom more, and along a, the hardest, 0.0533. The barrier between the first two is K = 0.0238 MJ/m³. K is less than semilocal functionals usually miss by in an insulator, so which direction is easier isn't settled. The order has less symmetry than the crystal, and this is for the domain whose spins are reversed by the shortest step along [110] and kept by that along a.", "In meV per magnetic atom, the energy along [0.50 1 −0.07] less that along [243] is made of +0.0141 from spin–orbit coupling in second variation and −0.0018 from the dipolar fields between the atoms (without a sample's shape). Half the change in each element's spin–orbit energy is Cu −0.0049, Al +0.0000, Cr +0.0199, O −0.0009. That splits what two elements cause together equally between them, and would add up to the first part if second order were exact.", "Orbital moments are means over a site's atoms, projected on orthogonalised (Löwdin) atomic orbitals, in second variation, and positive where parallel to the atom's spin.", "The dipolar part is summed over the spin density of the run without spin–orbit coupling. It leaves out each atom's field on itself, taking an atom to be all the points that lie nearest to it. With touching spheres as the atoms, it would be +0.0016 meV per magnetic atom, in place of −0.0018.", "In its projected form, r²SCAN sees the spin density only along the direction that is being tested, so a tilt of the spins away from that direction has no exchange field.", "The finest k-mesh has 280 points, with a smearing of 0.05 eV. The directions are compared by their free energies at that smearing. The PAW data and the cutoff, of 594 eV, are the defaults of the DFT code.", "The remaining notes are on the crystal's structure and ground state.", "A non-collinear magnetic order, of which none was calculated, is likely to be lower.", "In its magnetic order, a distortion strains the crystal by up to 0.2% and shifts atoms by up to 0.02 Å, which is averaged out in the structure that is given."]}, "run_times": {"this_property": ["r²SCAN single point (32 atoms, 35 k-points, spin-polarised): 24 s on 8 vCPUs (Intel Xeon).", "NumPy and SciPy, dipolar sum over the spin density: 17 s on 8 vCPUs (Intel Xeon).", "r²SCAN single point with force-theorem magnetic anisotropy, continued from the converged state, 2 runs (32 atoms, 35 k-points, spin-polarised): 1.9 min and 7.2 min (280-point k-mesh for the non-self-consistent bands) on 8 vCPUs (Intel Xeon).", "Together these used 79 vCPU-minutes."]}}